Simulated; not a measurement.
{"formula": "Si2TeSe3", "space_group": "Cm", "property": "refractive index and optical absorption", "method": {"name": "r²SCAN+rVV10 by independent particles, moved to HSE06's gap, without excitons, local fields, phonons or spin–orbit coupling", "program": "dft", "known_error": "In our tests on 54 crystals with direct gaps over 1.2 eV, it missed the refractive index measured below the gap by 3% on average, while Abbe numbers were about a quarter too high, and absorption near the edge was often only half the measured."}, "notes": ["Local fields would lower the index and the absorption most for light polarised perpendicular to its chains. If p, d or f levels of Te form a band edge, spin–orbit coupling mixes them, which can brighten a weak or forbidden transition, though not one that parity forbids, and can shrink the spread between polarisations.", "The onsets share the error of HSE06's gap. In our tests on 150 semiconductors to which it gave 1 to 4 eV, HSE06 missed the measured gap by 0.3 eV on average, and was up to about 1 eV too narrow in ionic ones.", "Coordinates of k are in the reciprocal axes of the conventional cell.", "The remaining notes are on the crystal's structure and ground state.", "The gap in r²SCAN+rVV10 is typically 20 to 30% too narrow, by our tests."], "values": {"refractive_index_at_long_wavelengths": 2.38, "electronic_permittivity": 5.69, "refractive_index_at_589_nm": 2.54, "refractive_index_at_589_nm_by_polarisation": {"at 13° from a": 2.33, "at 45° from c": 2.53, "along b": 2.73}, "birefringence_at_long_wavelengths": 0.342, "birefringence_at_589_nm": 0.404, "abbe_number": null, "onset_of_direct_absorption_at_1_per_μm_eV": 2.73, "onset_above_band_gap_eV": 0.68, "onset_of_direct_absorption_at_10_per_μm_eV": 3.46, "direct_absorption_at_589_nm_per_μm": 0, "efficiency_of_an_ideal_solar_cell_0.5_μm_thick_by_direct_absorption_percent": 6.9}, "structure": {"cell": {"a": 11.357, "b": 5.985, "c": 6.254, "beta": 122.03}, "sites": [["Si", "4b", 0, 0.2455, 0], ["Te", "2a", 0.3642, 0, 0.6308], ["Se", "2a", 0.1268, 0, 0.9207], ["Se", "2a", 0.6198, 0, 0.3191], ["Se", "2a", 0.8801, 0, 0.0958]], "relaxed_in": "r²SCAN+rVV10", "starting_structure": "a calculated one from the Open Quantum Materials Database"}, "ground_state": {"method": "r²SCAN+rVV10", "program": "dft", "energy_above_hull_meV_per_atom": 31, "magnetic_order": "none"}, "notes_on_the_results": {"notes": ["Every transition is moved up by 0.57 eV, which makes the least direct gap 2.21 eV, as in HSE06. The band gap in HSE06 is 2.05 eV, and without phonons nothing is absorbed between the two.", "The transition across r²SCAN+rVV10's least direct gap, at the zone-boundary point k = (1, 0, 0), is forbidden or nearly so: its Kane energy 2|p|²/m is under 0.01 eV. The first transition at that point whose mean Kane energy is 1 eV or more lies 1.81 eV higher.", "Direct absorption that is under 1 per μm, but can still matter in a thick piece, begins at the least direct gap of 2.21 eV.", "Some polarisation reaches 1 per μm at 2.63 eV, and at 2.79 eV all of them do, a spread of 0.16 eV.", "Up to 9 eV, the mean ε₂, smoothed, has a peak of 10 at 6.7 eV.", "The mean index rises by 0.1485 from 656 to 486 nm, for an Abbe number of 10.3, which doesn't count, since the crystal absorbs at or near those wavelengths.", "Sunlight (AM1.5G) offers 13.5 mA/cm² above the band gap of 2.05 eV, of which a film 500 nm thick on a mirror, with no reflection at its front, absorbs 4.3. With only the radiative loss of a perfect absorber with that gap, a film's efficiency would be 6.9%."]}, "run_times": {"this_property": ["HSE06 single point with band energies (6 atoms, 100 k-points, bands at 2 k-points): 69 s on 16 vCPUs (AMD EPYC).", "r²SCAN+rVV10 single point with independent-particle optics, 2 runs (6 atoms, 120 k-points): 28 s (1 k-point for the optics, 12 empty bands) and 9.4 min (33 empty bands) on 4 vCPUs.", "Together these used 58 vCPU-minutes."]}}